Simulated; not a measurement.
{"formula": "Rb2Mg3F8", "space_group": "C2/m", "property": "effective masses", "method": {"name": "r²SCAN without spin–orbit coupling or phonons, as the bare bands' conductivity masses, averaged over each edge's carriers at 300 K", "program": "The DFT code and BoltzTraP2 26.3.1", "known_error": "We have no test on bands as narrow as its holes', whose masses depend strongly on the functional, and whose real carriers often hop as small polarons, while in our tests the electrons' masses of 12 semiconductors were 8% off HSE06's."}, "notes": ["A carrier's mass is the harmonic mean over directions.", "The distance to the next band is the least at one k-point, among the states within 0.1 eV of the edge.", "Coordinates of k are in the reciprocal axes of the conventional cell.", "The remaining notes are on the crystal's structure and ground state.", "The gap of a halide in r²SCAN is typically 25 to 35% too narrow, by our tests."], "structure": {"cell": {"a": 13.038, "b": 6.233, "c": 5.293, "beta": 108.43}, "sites": [["Rb", "4i", 0.2738, 0, 0.8274], ["Mg", "2a", 0, 0, 0], ["Mg", "4h", 0, 0.259, 0.5], ["F", "4i", 0.0831, 0, 0.3972], ["F", "4i", 0.4053, 0, 0.5266], ["F", "8j", 0.0834, 0.2167, 0.8777]], "relaxed_in": "r²SCAN", "starting_structure": "a calculated one from the Alexandria database"}, "values": {"electron_mass_mₑ": 0.58, "electron_masses_by_direction_mₑ": {"along b": 0.54, "at 3° from c": 0.56, "at 3° from the normal to the bc plane": 0.65}, "electron_density_of_states_mass_mₑ": 0.58, "effective_density_of_conduction_states_at_300_K_per_cm3": 1.1e+19, "conduction_bottom_at": "Γ", "distance_to_the_next_conduction_band_eV": 2.42, "hole_mass_mₑ": 19, "hole_masses_by_direction_mₑ": {"along b": 11, "at 9° from a": 26, "at 9° from the normal to the ab plane": 44}, "hole_density_of_states_mass_mₑ": 20, "effective_density_of_valence_states_at_300_K_per_cm3": 2.3e+21, "valence_top_at": "near k = (0, 0.53, 0)", "distance_to_the_next_valence_band_eV": 0.0}, "ground_state": {"method": "r²SCAN", "program": "dft", "energy_above_hull_meV_per_atom": 64, "magnetic_order": "none"}, "run_times": {"this_property": ["r²SCAN single point with band energies, 5 runs (13 atoms, 48 k-points): from 4 s (bands at 80 k-points) to 15 s (bands at 320 k-points) on 16 vCPUs, summing to 46 s.", "BoltzTraP2, band interpolation and Boltzmann transport (13 atoms, 8 bands, 510 irreducible k-points): 8 s on 4 vCPUs (Intel Xeon).", "Together these used 13 vCPU-minutes."]}}